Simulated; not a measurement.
{"formula": "Rb2AuI", "space_group": "R-3m", "property": "orbital make-up of the electronic states", "method": {"name": "r²SCAN+rVV10, with Löwdin's projections of the states", "program": "our DFT code", "known_error": "In our tests on 61 crystals, our DFT code and VASP agreed within 0.05 eV on a centre and 1 point on a share nine times in ten, but another choice of orbitals often changes a share by 10 to 60% of itself, and typically moves a centre by 0.1 eV, or by 0.3 for an early metal's d and 0.7 for a metal's p."}, "notes": ["Our DFT code projects the states on free atoms' orbitals, made orthogonal by Löwdin's method, and our own script averages over energy, so counts and shares are approximate.", "A shell's centre is the mean energy of the middle 80% of its filled states, over all its element's atoms, and its marks are the means around their 10% and 90% points. Its count includes its share of the bonds, so a formally empty shell has one too.", "Energies are from the valence-band top, and states are counted down to −12 eV, or −17 for Rb 4p and I 5p. A shell may have gaps between its marks, so its centre is a mean and needn't be a level. Weight in a distant band can pull a mark far out, and the centre too.", "The shares of the highest filled and the lowest empty state are means over any states that are degenerate with them. Those within 0.3 eV can differ, since a flatter band nearby can outweigh that state.", "These states are calculated without spin–orbit coupling, which would split Au 5d, I 5p and Rb 4p.", "The remaining notes are on the crystal's structure and ground state.", "In our tests on compounds of Rh, Ir, Pd, Pt or Au with oxygen or a halogen, the gap in r²SCAN+rVV10 was typically 30 to 50% narrower than HSE06's, which may itself be too wide.", "With spin–orbit coupling a gap in r²SCAN+rVV10 is usually too narrow, so it needn't be nearer the real one than the gap without."], "caution": "Some of these results are doubtful; see the notes after them.", "structure": {"cell": {"a": 5.006, "c": 24.561}, "sites": [["Rb", "6c", 0, 0, 0.2551], ["Au", "3a", 0, 0, 0], ["I", "3b", 0, 0, 0.5]], "relaxed_in": "r²SCAN+rVV10", "starting_structure": "a calculated one from the Alexandria database"}, "values": {"filled_shells": {"Rb 4p": {"electrons_per_atom": 6.0, "centre_eV": -9.76, "lower_mark_eV": -9.8, "upper_mark_eV": -9.6}, "Au 5d": {"electrons_per_atom": 10.0, "centre_eV": -1.01, "lower_mark_eV": -1.1, "upper_mark_eV": -0.9}, "I 5p": {"electrons_per_atom": 5.7, "centre_eV": -0.86, "lower_mark_eV": -1.3, "upper_mark_eV": -0.5}}, "shares_within_0.3_eV_of_the_valence_band_top_percent": {"I 5p": 15, "Au 5d": 1, "the rest": 84}, "shares_within_0.3_eV_of_the_conduction_band_bottom_percent": {"I 5p": 2, "the rest": 98}, "shares_of_the_highest_filled_state_percent": {"the rest": 100}, "shares_of_the_lowest_empty_state_percent": {"the rest": 100}}, "ground_state": {"method": "r²SCAN+rVV10", "program": "our DFT code", "energy_above_hull_meV_per_atom": 63, "magnetic_order": "none"}, "notes_on_the_results": {"notes": ["The highest energy at which Rb 4p holds most of the states is −9.54 eV, and the next band begins 7.90 eV above that.", "The rest of the states lies in shells that aren't named, such as most elements' outer s, or in no orbital, as between the atoms. At the valence-band top and conduction-band bottom it is so large that the named shells are a poor description. Most metals' empty p shells aren't projected on, so their neighbours' counts and shares take in part of that weight."]}, "run_times": {"this_property": ["Our DFT code, r²SCAN+rVV10 single point with density of states (4 atoms, 6×6×6 k-mesh, 13×13×13 k-mesh for the density of states): 15 s on 16 vCPUs (Intel Xeon)."]}}